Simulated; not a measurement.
{"formula": "Mn2NbO3(PO4)", "space_group": "Cm", "property": "magnetic ground state among collinear orders", "method": {"name": "r²SCAN+U (U = 1.7 eV on Mn)", "program": "dft", "known_error": "On oxides and halides with a U in our tests, it told rightly whether a magnet has a net moment or is an antiferromagnet in 158 of 184, missed measured ordered moments by 0.3 μB on average, and gave an order to 10 of 11 that really have none. Its competing phases and elements may have used one too. Put on one zero, their energies agreed within 0.13 meV per atom in nine of ten, but about one magnetic run in fifty ended in another state."}, "notes": ["The moments are spins alone, and a site's is that within a sphere whose radius is about 0.4 of its atom's shortest bond.", "A label such as O4 counts that element's sites, in the structure's order.", "In our tests on oxides of divalent Mn or Ni, the gap in r²SCAN with a U was mostly too narrow, by up to 1.8 eV."], "caution": "Some of these results are doubtful; see the notes after them.", "values": {"magnetic_order": "antiferromagnetic", "kind_of_order_is_decided_in_this_method": true, "net_moment_μB_per_formula_unit": 0.0, "site_moments_μB": {"Mn": [4.13, -4.13], "O4": [0.04, -0.04]}, "list_of_orders": [{"order": "the ground state's order (spins opposed in 1/3 of the Mn–Mn pairs at 3.41 Å and all at 5.05 Å)", "energy_meV_per_magnetic_atom": -6.3}, {"order": "spins opposed in 1/3 of the Mn–Mn pairs at 3.41 Å and none at 5.05 Å", "energy_meV_per_magnetic_atom": -5.9}, {"order": "spins opposed in all of the Mn–Mn pairs at 3.41 Å and all at 5.05 Å", "energy_meV_per_magnetic_atom": -3.3}, {"order": "spins opposed in all of the Mn–Mn pairs at 3.41 Å and none at 5.05 Å", "energy_meV_per_magnetic_atom": -3.0}, {"order": "parallel spins", "energy_meV_per_magnetic_atom": 0}]}, "structure": {"cell": {"a": 6.532, "b": 8.741, "c": 5.048, "beta": 102.16}, "sites": [["Mn", "4b", 0, 0.1947, 0], ["Nb", "2a", 0.2504, 0, 0.5853], ["P", "2a", 0.7302, 0, 0.3962], ["O", "2a", 0.1207, 0, 0.2209], ["O", "2a", 0.5364, 0, 0.529], ["O", "2a", 0.9209, 0, 0.6405], ["O", "4b", 0.2277, 0.3548, 0.2252], ["O", "4b", 0.2596, 0.1767, 0.7864]], "relaxed_in": "r²SCAN+U (U = 1.7 eV on Mn)", "starting_structure": "a calculated one from the Open Quantum Materials Database"}, "ground_state": {"method": "r²SCAN+U", "program": "dft", "energy_above_hull_meV_per_atom": 31}, "notes_on_the_results": {"notes": ["By their coarse meshes of k-points, the list's energies can be several meV off.", "Spins are opposed in 1/3 of the Mn–Mn pairs at 3.41 Å.", "This is the lowest state found from nine collinear starts. The list's distances and energies, per Mn, are from rougher runs with fewer k-points, on the structure relaxed from parallel spins. With the full k-points, and relaxed only where that promised a gain, this state lies 6.3 meV per Mn below parallel spins. Relaxing this order promised next to no gain, so its structure is the one to which the parallel start relaxed. The list leaves out further states, from −2.7 up."]}}